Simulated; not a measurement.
{"formula": "RbSb2(PO4)(SO4)2", "space_group": "P-1", "property": "effective masses", "method": {"name": "r²SCAN without spin–orbit coupling or phonons, as the bare bands' conductivity masses, averaged over each edge's carriers at 300 K", "program": "The DFT code and BoltzTraP2 26.3.1", "known_error": "We have no test on bands as narrow as its holes', whose masses depend strongly on the functional, and whose real carriers often hop as small polarons, while in our tests the electrons' masses of 12 semiconductors were 8% off HSE06's."}, "notes": ["A carrier's mass is the harmonic mean over directions.", "The distance to the next band is the least at one k-point, among the states within 0.1 eV of the edge.", "Spin–orbit coupling on its heavy atoms can change the masses markedly.", "Coordinates of k are in the reciprocal axes of the conventional cell.", "The remaining notes are on the crystal's structure and ground state.", "The gap in r²SCAN is typically 20 to 30% too narrow, by our tests."], "values": {"electron_mass_mₑ": 1.6, "electron_masses_by_direction_mₑ": {"at 17° from a": 0.67, "at 14° from [1−11]": 2.9, "at 13° from [1−1−1]": 11}, "electron_density_of_states_mass_mₑ": 2.8, "effective_density_of_conduction_states_at_300_K_per_cm3": 1.2e+20, "conduction_bottom_at": "zone-boundary point k = (0.5, 0, 0.5)", "distance_to_the_next_conduction_band_eV": 0.03, "hole_mass_mₑ": 3.9, "hole_masses_by_direction_mₑ": {"at 7° from [1−11]": 1.7, "at 16° from b": 7.9, "at 21° from the normal to the bc plane": 22}, "hole_density_of_states_mass_mₑ": 6.5, "effective_density_of_valence_states_at_300_K_per_cm3": 4.2e+20, "valence_top_at": "zone-boundary point k = (0, 0.5, 0)", "distance_to_the_next_valence_band_eV": 0.01}, "structure": {"cell": {"a": 5.193, "b": 7.995, "c": 12.93, "alpha": 82.2, "beta": 87.72, "gamma": 86.86}, "sites": [["Rb", "2i", 0.2247, 0.3336, 0.1461], ["Sb", "2i", 0.2798, 0.2352, 0.4627], ["Sb", "2i", 0.3072, 0.1939, 0.8244], ["P", "2i", 0.2338, 0.5332, 0.6397], ["S", "2i", 0.2086, 0.8882, 0.3444], ["S", "2i", 0.2409, 0.7887, 0.0292], ["O", "2i", 0.0035, 0.6983, 0.0701], ["O", "2i", 0.0126, 0.3503, 0.3633], ["O", "2i", 0.0652, 0.1066, 0.6824], ["O", "2i", 0.2123, 0.4244, 0.7474], ["O", "2i", 0.2298, 0.83, 0.4573], ["O", "2i", 0.2439, 0.954, 0.0646], ["O", "2i", 0.2493, 0.435, 0.5469], ["O", "2i", 0.266, 0.788, 0.9172], ["O", "2i", 0.3191, 0.0556, 0.317], ["O", "2i", 0.3577, 0.7637, 0.2849], ["O", "2i", 0.4685, 0.6783, 0.0795], ["O", "2i", 0.4745, 0.637, 0.6409]], "relaxed_in": "r²SCAN", "starting_structure": "a calculated one from the Materials Project"}, "ground_state": {"method": "r²SCAN", "program": "dft", "energy_above_hull_meV_per_atom": 0, "magnetic_order": "none"}, "run_times": {"this_property": ["r²SCAN single point with band energies, 6 runs (36 atoms, 24 k-points): from 11 s (bands at 1 k-point) to 66 s (bands at 268 k-points) on 16 vCPUs (AMD EPYC), summing to 4.8 min.", "BoltzTraP2, band interpolation and Boltzmann transport (36 atoms, 7 bands, 582 irreducible k-points): 8 s on 4 vCPUs (Intel Xeon).", "Together these used 78 vCPU-minutes."]}}